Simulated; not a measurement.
{"material": "HfO2 with Mg on 3.12% of the cation sites and compensating vacancies on 1.56% of the O sites, as a (111) film at +1% biaxial strain", "series": ["Fluorite oxides with 1 Mg on cation sites and 1 anion vacancy, in a cell of 32 formula units, as a (111) film at +1% strain: the host changes", "HfO2 with 1 X on cation sites and 1 anion vacancy, in a cell of 32 formula units, as a (111) film at +1% strain: the element X changes", "HfO2 with 1 Mg on cation sites and 1 anion vacancy, in a cell of 32 formula units, as a (111) film: the strain changes"], "method": "Plane-wave PAW DFT in our DFT code, with static nuclei, in a neutral periodic cell of 32 formula units, Hf31MgO63. Structures were searched with the learned potential PET-MAD, which also proposed the steps, and relaxed on r²SCAN+rVV10's forces at the k-point (¼, ¼, ¼). Values in r²SCAN, PBEsol and LDA are each relaxed again in that functional, on its own lattice, and HSE06's are single points on the r²SCAN+rVV10 structures. Energies, gaps and charges are taken on four k-points that include Γ, after a search for lower electronic states, which also tries spin in the main method, and in the others if the gap is narrow. A gap is between the last filled and the first empty level there, a defect's included. The smooth cutoff is centred at 570 eV, or 510 eV in HSE06. The film is a bulk cell with no surfaces, whose plane is held at this strain from the same composition's stress-free polar phase (positive is tensile). It can stretch and shear out of that plane. The polar phase's long axis is a, its polar and spacer layers alternate along b, and its polar axis is c. Space groups are those of the pure oxides. The starting state was tested for a plateau by relaxing its atoms further, towards 0.001 eV/Å, and then its cell if they moved, and any fall of over 0.5 meV per formula unit was kept. The reversed states and any minimum on a route weren't tested so. The cations are in one fixed quasi-random arrangement. Coordinations are Hoppe's effective ones, with their weighted bond lengths. The dopants' and vacancies' sites aren't searched again in the reversed state, so it can differ in energy. Uniform reversal is a climbing elastic band on which the rows of anions along c are held in step, as is the ions' net shift along a and b. The atoms are otherwise free. A barrier is its top over the starting state. That top wasn't tested for a second unstable direction, so a lower way may lie beside it. The polarisation is half the charge that a reversal moves along c, by Berry phases. Those phases, and the images' and the reversed state's energies, are at (¼, ¼, ¼). The steepest slope is the field along c at which the band's own path would run downhill throughout. Nothing is relaxed in a field, so it only estimates the intrinsic coercive field. Real films switch by nuclei and moving walls, at lower fields. The free path holds no atoms, and its barrier depends on the cell's size. It was searched with PET-MAD, on which its way between the saddles rests. The other methods have only the saddle that is highest in the main one.", "known_errors": ["The checks against measurements give mean differences, for r²SCAN+rVV10 unless another method is named. Our marks were set beforehand. A value's is in brackets, and changes between compositions or stresses have to be within 50% of their size, with 80% going the right way.", "The polarisation by the tetragonal route, against spontaneous ones inferred from Y-doped HfO2 films: 12% off on 3 values (mark 20%). This met our marks.", "That polarisation, against √3 times the remanent one of (111) HfO2 films with Ce, Y or Zr: 2.1 times as large on 5 values (mark 20%); the changes are 46% off; 2 of 2 go the right way. This missed our marks. A remanent value counts only the part of a film that is polar and switches.", "The steepest slope of a uniform reversal's energy against its polarisation, on the route where it's least, against the coercive fields along c of (111) HfO2 films with Ce, Y or Zr: 7.7 times as large on 5 values (mark 50%). This missed our marks. Films switch by nuclei and moving walls.", "Barriers have no measured values. Other dopants weren't checked, nor the effects of vacancies or strain.", "VASP's r²SCAN+rVV10 differs by 4% on 22 barriers (of 74 meV per formula unit on average).", "In undoped crystals, on 24 barriers (of 106 meV per formula unit on average), the differences from the RPA are 5% for r²SCAN+rVV10, 7% for r²SCAN, 5% for PBEsol, 9% for LDA and 12% for HSE06.", "The free path is searched twice, the second time harder, and the lower sound one is kept. ", "Our DFT code warns that the Berry phases' mesh is coarse, but 2×2×4 k-points changed 15 polarisations by 0.3% at most.", "Another quasi-random arrangement of the dopants changed 48 uniform barriers by 11% on average, and 37 meV per formula unit at most."], "starting_state": {"r²SCAN+rVV10": {"a_b_c_A": [5.249, 5.04, 5.068], "angles_deg": [90.7, 90.7, 90.6], "volume_per_cation_site_A3": 33.51, "by_element": {"Mg": {"coordination": 5.5, "bond_A": 2.115, "bader_charge_e": 1.77}, "Hf": {"coordination": 6.7, "bond_A": 2.134, "bader_charge_e": 2.73}, "O": {"coordination": 3.4, "bond_A": 2.133, "bader_charge_e": -1.37}}, "mean_anion_shifts_from_fluorite_A": {"tetragonal_along_a": 0.346, "polar_along_c": 0.265, "antipolar_along_c": 0.268}, "mean_stress_in_the_plane_GPa": 4.0}, "gap_eV": {"r²SCAN+rVV10": 4.19, "HSE06": 5.36}}, "uniform_reversal": {"by the tetragonal structure": {"motion": "The threefold oxygens go back through their fluorite sites, and the same layers end polar.", "barrier_meV_per_formula_unit": {"r²SCAN+rVV10": 63.4, "r²SCAN": 61.5, "PBEsol": 58.6, "LDA": 58.8, "HSE06": 60.7}, "polarisation_uC_per_cm2": {"r²SCAN+rVV10": 47.9, "r²SCAN": 45.9, "PBEsol": 48.3, "LDA": 50.6}, "steepest_slope_as_a_field_there_and_back_MV_per_cm": {"r²SCAN+rVV10": [16.4, 14.0], "r²SCAN": [16.0, 12.4], "PBEsol": [16.1, 13.5], "LDA": [15.9, 14.5]}, "reversed_state's_energy_meV_per_formula_unit": {"r²SCAN+rVV10": 8.3, "r²SCAN": 8.3, "PBEsol": 7.3, "LDA": 7.6}, "r²SCAN+rVV10": {"tetragonal_minimum": "a distorted one, in which only 41% of the Hf and Zr that could have eight bonds keep them", "polarisation_normal_to_the_film_uC_per_cm2": 27.6, "anions'_mean_travel_against_the_cations_A": 0.524, "effective_charge_of_an_anion_over_that_travel_e": -1.94, "images": {"charge_switched_uC_per_cm2": [0.0, 6.8, 14.2, 21.8, 29.3, 40.4, 48.5, 55.3, 73.8, 81.6, 89.0, 95.8], "energy_meV_per_formula_unit": [0.0, 12.0, 36.9, 56.6, 63.3, 53.9, 45.0, 53.5, 61.3, 56.2, 40.4, 19.1, 8.3], "largest_force_left_eV_per_A": 0.05}}, "top": {"r²SCAN+rVV10": {"a_b_c_A": [5.203, 5.076, 5.055], "angles_deg": [90.5, 91.4, 90.7], "volume_per_cation_site_A3": 33.36, "by_element": {"Mg": {"coordination": 4.8, "bond_A": 2.068, "bader_charge_e": 1.77}, "Hf": {"coordination": 6.3, "bond_A": 2.123, "bader_charge_e": 2.73}, "O": {"coordination": 3.2, "bond_A": 2.124, "bader_charge_e": -1.37}}, "mean_anion_shifts_from_fluorite_A": {"tetragonal_along_a": 0.294, "polar_along_c": 0.096, "antipolar_along_c": 0.08}, "mean_stress_in_the_plane_GPa": 1.4}, "gap_eV": {"r²SCAN+rVV10": 4.8, "HSE06": 5.96}}}, "with the layers changing roles": {"motion": "The spacer layers turn polar as the polar ones turn into spacers. Halfway is the Pbcn structure, or the tetragonal one where the antipolar shift vanishes.", "barrier_meV_per_formula_unit": {"r²SCAN+rVV10": 79.5, "r²SCAN": 55.8, "PBEsol": 74.4, "HSE06": 48.3}, "HSE06_along_the_band": {"about": "The r²SCAN+rVV10 top is image 7, where the start is 0. HSE06 was run on each inner image whose r²SCAN+rVV10 energy over the start is positive and exceeds 80% of HSE06's at that top, and its highest counts as its top. Its own path wasn't relaxed.", "energy_by_image_meV_per_formula_unit": {"2": 25.9, "3": 41.7, "4": 45.8, "5": 42.5, "6": 40.3, "7": 43.9, "8": 48.3, "9": 46.7, "10": 35.2}}, "another_way": "In r²SCAN+rVV10 this band keeps an antipolar shift halfway, as the Pbcn structure does. A second band to the same state, begun by the tetragonal structure, has a barrier of 70.8 meV per formula unit. So this route's other values aren't for the lowest way to that state.", "polarisation_uC_per_cm2": {"r²SCAN+rVV10": 48.7, "r²SCAN": 46.6, "PBEsol": 49.1, "LDA": 51.5}, "steepest_slope_as_a_field_there_and_back_MV_per_cm": {"r²SCAN+rVV10": [15.3, 13.1], "r²SCAN": [12.4, 9.6], "PBEsol": [14.9, 12.4]}, "reversed_state's_energy_meV_per_formula_unit": {"r²SCAN+rVV10": 14.5, "r²SCAN": 14.3, "PBEsol": 15.3, "LDA": 17.1}, "no_field": "In LDA the band takes another way, or is too irregular for one.", "antipolar_shift_near_halfway_A": {"r²SCAN+rVV10": 0.3, "r²SCAN": 0.33, "PBEsol": 0.3, "LDA": 0.01}, "r²SCAN+rVV10": {"polarisation_normal_to_the_film_uC_per_cm2": 28.1, "anions'_mean_travel_against_the_cations_A": 0.533, "effective_charge_of_an_anion_over_that_travel_e": -1.94, "images": {"charge_switched_uC_per_cm2": [0.0, 8.1, 17.2, 26.1, 34.4, 42.2, 49.0, 57.2, 64.1, 72.1, 80.7, 89.4, 97.4], "energy_meV_per_formula_unit": [0.0, 12.1, 39.9, 64.1, 76.0, 78.9, 79.1, 79.7, 78.6, 68.8, 48.5, 25.4, 14.5], "largest_force_left_eV_per_A": 0.04}}, "top": {"r²SCAN+rVV10": {"a_b_c_A": [5.468, 4.993, 5.152], "angles_deg": [90.3, 87.4, 88.6], "volume_per_cation_site_A3": 35.12, "by_element": {"Mg": {"coordination": 4.9, "bond_A": 2.046, "bader_charge_e": 1.76}, "Hf": {"coordination": 5.8, "bond_A": 2.087, "bader_charge_e": 2.73}, "O": {"coordination": 3.0, "bond_A": 2.089, "bader_charge_e": -1.37}}, "mean_anion_shifts_from_fluorite_A": {"tetragonal_along_a": 0.46, "polar_along_c": -0.05, "antipolar_along_c": 0.294}, "mean_stress_in_the_plane_GPa": 0.8}, "gap_eV": {"r²SCAN+rVV10": 4.44, "HSE06": 5.65}}}, "across the cation planes": {"motion": "The threefold oxygens go on through a plane of cations, by the Pbcm structure. That moves charge the opposite way to the other two routes.", "barrier_meV_per_formula_unit": {"r²SCAN+rVV10": 166.2, "r²SCAN": 176.3, "PBEsol": 164.6, "LDA": 164.2, "HSE06": 190.7}, "polarisation_uC_per_cm2": {"r²SCAN+rVV10": 68.2, "r²SCAN": 69.6, "PBEsol": 67.8, "LDA": 67.5}, "steepest_slope_as_a_field_there_and_back_MV_per_cm": {"r²SCAN+rVV10": [18.7, 17.3], "r²SCAN": [19.2, 18.3], "PBEsol": [19.3, 17.9], "LDA": [20.5, 18.8]}, "reversed_state's_energy_meV_per_formula_unit": {"r²SCAN+rVV10": -0.6, "r²SCAN": -0.9, "PBEsol": -0.7, "LDA": -0.6}, "r²SCAN+rVV10": {"polarisation_normal_to_the_film_uC_per_cm2": 39.3, "anions'_mean_travel_against_the_cations_A": 0.718, "effective_charge_of_an_anion_over_that_travel_e": -2.02, "images": {"charge_switched_uC_per_cm2": [0.0, 7.3, 17.6, 31.0, 47.6, 66.2, 86.5, 104.5, 118.7, 129.0, 136.4], "energy_meV_per_formula_unit": [0.0, 9.6, 43.3, 95.2, 144.9, 165.7, 143.4, 91.6, 40.5, 8.9, -0.6], "largest_force_left_eV_per_A": 0.03}}, "top": {"r²SCAN+rVV10": {"a_b_c_A": [5.28, 4.992, 5.007], "angles_deg": [92.0, 91.0, 90.7], "volume_per_cation_site_A3": 32.96, "by_element": {"Mg": {"coordination": 5.0, "bond_A": 2.048, "bader_charge_e": 1.76}, "Hf": {"coordination": 6.1, "bond_A": 2.118, "bader_charge_e": 2.72}, "O": {"coordination": 3.1, "bond_A": 2.105, "bader_charge_e": -1.36}}, "mean_anion_shifts_from_fluorite_A": {"tetragonal_along_a": 0.344, "polar_along_c": 0.606, "antipolar_along_c": 0.606}, "mean_stress_in_the_plane_GPa": 4.6}, "gap_eV": {"r²SCAN+rVV10": 4.01, "HSE06": 5.1}}}}, "easiest_uniform_route": {"r²SCAN+rVV10": "by the tetragonal structure", "r²SCAN": "with the layers changing roles", "PBEsol": "by the tetragonal structure", "HSE06": "with the layers changing roles", "note": "r²SCAN+rVV10 counts the second band with the layers changing roles. The other methods have only the first bands."}, "lowest_free_path_found": {"search": "PET-MAD relaxed 14 paths, towards 3 reversed states. The one that was kept, by its r²SCAN+rVV10 top, began as the route across the cation planes, taken by single rows of oxygen. It has 8 high summits in PET-MAD, of which r²SCAN+rVV10 refined 1. No path began from the second, lower band with the layers changing roles, which might have led to a lower one.", "barrier_meV_per_formula_unit": {"r²SCAN+rVV10": 56.2, "r²SCAN": 60.0, "PBEsol": 54.5, "LDA": 54.4}, "PET-MAD": {"deepest_well_on_the_way_under_both_polar_states_meV_per_formula_unit": 6}, "r²SCAN+rVV10": {"barrier_eV_per_cell": 1.8, "barrier_over_the_lowest_uniform_one": 0.89, "rows_of_oxygen_at_the_top": {"under a fifth of the way": 5, "on their way": 3, "over four fifths of the way": 0}}, "top": {"r²SCAN+rVV10": {"a_b_c_A": [5.244, 5.015, 5.065], "angles_deg": [91.0, 90.8, 90.9], "volume_per_cation_site_A3": 33.29, "by_element": {"Mg": {"coordination": 5.6, "bond_A": 2.123, "bader_charge_e": 1.77}, "Hf": {"coordination": 6.6, "bond_A": 2.132, "bader_charge_e": 2.73}, "O": {"coordination": 3.4, "bond_A": 2.13, "bader_charge_e": -1.37}}, "mean_anion_shifts_from_fluorite_A": {"tetragonal_along_a": 0.338, "polar_along_c": 0.441, "antipolar_along_c": 0.447}, "mean_stress_in_the_plane_GPa": 4.0}, "gap_eV": {"r²SCAN+rVV10": 4.3, "HSE06": 5.46}}}, "changes": {"from": "HfO2 with Mg on 3.12% of the cation sites and compensating vacancies on 1.56% of the O sites, as a (111) film at 0% biaxial strain", "the barrier to uniform reversal by the tetragonal structure, in meV per formula unit": {"r²SCAN+rVV10": -4.3, "r²SCAN": -4.6, "PBEsol": -3.9, "LDA": -3.9, "HSE06": -2.1, "methods_agree_on_the_sign": "yes"}, "the barrier to uniform reversal with the layers changing roles, in meV per formula unit": {"r²SCAN+rVV10": -8.4, "r²SCAN": -9.5, "PBEsol": -6.3, "HSE06": -8.3, "methods_agree_on_the_sign": "yes among these, but there is no value in LDA", "note": "The other case's record lists a doubt on this."}, "the barrier to uniform reversal across the cation planes, in meV per formula unit": {"r²SCAN+rVV10": 4.1, "r²SCAN": 3.3, "PBEsol": 2.0, "LDA": 3.0, "HSE06": 3.7, "methods_agree_on_the_sign": "too close to tell"}, "the barrier on the lowest free path found, in meV per formula unit": {"r²SCAN+rVV10": 9.9, "PBEsol": 16.5, "LDA": 8.7, "methods_agree_on_the_sign": "yes"}, "the polarisation that reverses by the tetragonal structure, in μC/cm²": {"r²SCAN+rVV10": -2.2, "r²SCAN": -2.3, "PBEsol": -2.1, "LDA": -2.0, "methods_agree_on_the_sign": "yes"}, "the polarisation that reverses across the cation planes, in μC/cm²": {"r²SCAN+rVV10": 1.3, "r²SCAN": 1.6, "PBEsol": 1.2, "LDA": 1.2, "methods_agree_on_the_sign": "yes"}}, "r²SCAN+rVV10_structure_at_the_top_by_the_tetragonal_structure": {"cell_A": [[10.405, 0.019, -0.102], [-0.145, 10.15, -0.102], [-0.145, 0.019, 10.108]], "fractional_positions": {"Mg": "0.0063 0.0304 0.0359", "Hf": "0.0144 0.0092 0.5117; 0.9973 0.2534 0.2647; 0.9991 0.2468 0.7765; 0.9908 0.5144 0.0276; 0.0123 0.5061 0.5059; 0.9973 0.7640 0.2630; 0.0093 0.7318 0.7568; 0.2437 0.9975 0.2519; 0.2316 0.9846 0.7698; 0.2589 0.2269 0.0002; 0.2584 0.2458 0.5080; 0.2433 0.4984 0.2543; 0.2358 0.4824 0.7666; 0.2566 0.7320 0.9999; 0.2584 0.7517 0.5078; 0.5122 0.0034 0.9985; 0.5068 0.0056 0.5072; 0.4842 0.2456 0.2552; 0.4992 0.2525 0.7552; 0.5054 0.4973 0.0050; 0.5050 0.5040 0.5106; 0.4837 0.7437 0.2553; 0.5003 0.7494 0.7542; 0.7423 0.0094 0.2583; 0.7497 0.0101 0.7557; 0.7587 0.2461 0.0132; 0.7590 0.2488 0.5085; 0.7387 0.5051 0.2693; 0.7513 0.5008 0.7641; 0.7385 0.7470 0.0270; 0.7551 0.7541 0.5154", "O": "0.1474 0.1484 0.1462; 0.1029 0.1429 0.3946; 0.1602 0.1229 0.6386; 0.1113 0.1111 0.8896; 0.0805 0.4017 0.1624; 0.1614 0.3949 0.4056; 0.0870 0.3776 0.6507; 0.1522 0.3573 0.8952; 0.1393 0.6405 0.1348; 0.1014 0.6415 0.3880; 0.1539 0.6287 0.6395; 0.1036 0.6022 0.8861; 0.0834 0.9045 0.1641; 0.1624 0.8961 0.4062; 0.0937 0.8757 0.6475; 0.1360 0.8524 0.8936; 0.3951 0.1080 0.1262; 0.3506 0.1258 0.3761; 0.4108 0.1433 0.6157; 0.3629 0.1094 0.8729; 0.3308 0.3560 0.1465; 0.4073 0.3725 0.3922; 0.3460 0.3811 0.6413; 0.4025 0.3593 0.8967; 0.3892 0.6101 0.1265; 0.3482 0.6278 0.3750; 0.4068 0.6408 0.6176; 0.3551 0.6121 0.8725; 0.3311 0.8537 0.1451; 0.4089 0.8724 0.3896; 0.3481 0.8838 0.6409; 0.4038 0.8602 0.8958; 0.6415 0.1297 0.1288; 0.6029 0.1354 0.3788; 0.6526 0.1330 0.6311; 0.6098 0.1347 0.8786; 0.5831 0.3865 0.1566; 0.6594 0.3913 0.4121; 0.5926 0.3979 0.6596; 0.6585 0.3902 0.9092; 0.6354 0.6279 0.1429; 0.5994 0.6389 0.3901; 0.6560 0.6355 0.6440; 0.6019 0.6353 0.8912; 0.5871 0.8808 0.1479; 0.6646 0.8946 0.4079; 0.5973 0.8906 0.6524; 0.6728 0.8932 0.9067; 0.8872 0.1317 0.1518; 0.8548 0.1115 0.4003; 0.9074 0.1039 0.6525; 0.8591 0.1158 0.8984; 0.8356 0.3762 0.1548; 0.9087 0.3613 0.4109; 0.8329 0.3435 0.6716; 0.9054 0.3747 0.9075; 0.8850 0.6277 0.1531; 0.8486 0.6133 0.4068; 0.9063 0.5924 0.6544; 0.8598 0.6530 0.8988; 0.8391 0.8732 0.1472; 0.9114 0.8603 0.4146; 0.8463 0.8472 0.6839"}}, "notes_on_the_results": {"doubts": ["In LDA the band with the layers changing roles settled on another way than in r²SCAN+rVV10, so its top (67.0 meV per formula unit) isn't counted as this route's barrier."]}, "run_times": ["tighter r²SCAN+rVV10 relaxations of the phases in our DFT code, 6 runs (95 atoms): 55 to 119 s each on 8 vCPUs (AMD EPYC, Intel Xeon).", "one route's r²SCAN+rVV10 relaxations and elastic bands in our DFT code, with starts and steps from PET-MAD, 5 runs (95 atoms): 751 to 1,543 s each on 8 vCPUs (AMD EPYC, Intel Xeon).", "a search for paths with PET-MAD, and its r²SCAN+rVV10 saddles in our DFT code, 2 runs (95 atoms): 657 to 1,488 s each on 16 vCPUs (AMD EPYC, Intel Xeon).", "r²SCAN+rVV10 single points in our DFT code, with a search for lower electronic states and Bader charges (95 atoms): 2,001 s on 8 vCPUs (AMD EPYC 9755).", "the phases, bands and saddle relaxed again in r²SCAN, in our DFT code, with steps from PET-MAD (95 atoms): 1,860 s on 8 vCPUs (AMD EPYC).", "tighter r²SCAN relaxations of the phases in our DFT code (95 atoms): 614 s on 8 vCPUs (Intel Xeon).", "r²SCAN single points in our DFT code, with a search for lower electronic states (95 atoms): 1,421 s on 8 vCPUs (Intel Xeon).", "the phases, bands and saddle relaxed again in PBEsol, in our DFT code, with steps from PET-MAD (95 atoms): 1,196 s on 8 vCPUs (AMD EPYC).", "tighter PBEsol relaxations of the phases in our DFT code (95 atoms): 402 s on 8 vCPUs (Intel Xeon).", "PBEsol single points in our DFT code, with a search for lower electronic states (95 atoms): 285 s on 8 vCPUs (AMD EPYC).", "the phases, bands and saddle relaxed again in LDA, in our DFT code, with steps from PET-MAD (95 atoms): 3,401 s on 8 vCPUs (Intel Xeon).", "tighter LDA relaxations of the phases in our DFT code (95 atoms): 204 s on 8 vCPUs (AMD EPYC).", "LDA single points in our DFT code, with a search for lower electronic states (95 atoms): 642 s on 8 vCPUs (Intel Xeon).", "HSE06 single points in our DFT code, with a search for lower electronic states (95 atoms): 4,098 s on 16 vCPUs (Intel Xeon).", "r²SCAN+rVV10 single points in our DFT code, with a search for lower electronic states and Berry phases (95 atoms): 3,143 s on 8 vCPUs (AMD EPYC).", "r²SCAN single points in our DFT code, with a search for lower electronic states and Berry phases (95 atoms): 3,436 s on 8 vCPUs (Intel Xeon).", "PBEsol single points in our DFT code, with a search for lower electronic states and Berry phases (95 atoms): 657 s on 8 vCPUs (AMD EPYC).", "LDA single points in our DFT code, with a search for lower electronic states and Berry phases (95 atoms): 525 s on 8 vCPUs (AMD EPYC).", "r²SCAN+rVV10 single points in our DFT code, with a search for lower electronic states (95 atoms): 549 s on 8 vCPUs (Intel Xeon).", "HSE06 single points in our DFT code, with a search for lower electronic states (95 atoms): 96 s on one H100."]}